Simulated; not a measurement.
{"material": "amorphous Si₅₈Al₃₃Ca₉ oxide", "nominal_atomic_percent": {"Al": 12.02, "Ca": 3.28, "O": 63.57, "Si": 21.13}, "how_its_cells_were_made": "The learned potential PET-MAD-S 1.6 cooled 6 melts of about 99 atoms (starting temperature 3800 to 4400 K) at 85 to 96 K/ps, with its pressure corrected to DFT's, to 45% of their starting temperature, and then to 300 K in a few ps. VASP, in r²SCAN+rVV10 without spin, then relaxed each glass's atoms and volume at 0 K. Springs kept the hot anions from pairing. So fast a quench leaves more disorder than a real glass has, and the composition may really crystallise or unmix.", "cell": "Number 2 of 6. One cell's values scatter about the glass's.", "atoms_in_the_cell": {"Al": 12, "Ca": 3, "O": 63, "Si": 21}, "structure": {"method": "A learned potential's quench, last relaxed in r²SCAN+rVV10 by our DFT code.", "cubic_cell_side_angstrom": 10.846, "positions_angstrom": {"Al": [[10.58, 8.12, 5.94], [7.31, 10.4, 8.88], [9.88, 7.65, 0.54], [1.61, 5.12, 9.62], [6.21, 10.35, 5.93], [8.67, 7.6, 8.67], [3.08, 4.84, 2.78], [7.62, 6.69, 2.84], [4.78, 6.6, 1.54], [10.16, 1.47, 1.7], [6.9, 1.25, 1.14], [2.33, 1.48, 2.74]], "Ca": [[5.28, 7.68, 8.12], [4.66, 7.32, 4.71], [3.34, 4.95, 7.0]], "O": [[8.92, 7.83, 6.87], [2.64, 3.9, 8.87], [8.15, 7.2, 1.11], [1.68, 0.47, 3.96], [1.98, 8.57, 0.54], [5.88, 6.89, 2.85], [7.32, 6.53, 8.8], [10.71, 3.81, 6.62], [7.01, 1.25, 9.04], [4.72, 0.38, 6.14], [6.51, 0.63, 2.87], [1.59, 6.08, 8.15], [7.31, 0.72, 5.32], [0.3, 6.93, 1.51], [2.93, 8.24, 8.86], [7.08, 9.22, 1.88], [3.37, 7.22, 6.6], [7.36, 8.88, 9.95], [8.19, 2.51, 3.55], [8.57, 0.84, 0.83], [4.58, 9.64, 2.18], [6.48, 2.89, 1.32], [2.43, 6.08, 10.81], [3.73, 10.1, 10.38], [4.45, 2.98, 10.55], [3.96, 4.96, 4.41], [7.45, 3.88, 8.74], [5.13, 5.33, 8.25], [3.96, 1.69, 8.31], [3.08, 6.76, 2.29], [6.1, 2.54, 6.99], [8.53, 5.36, 6.09], [3.19, 2.95, 3.33], [1.44, 4.68, 2.3], [10.64, 9.52, 4.91], [5.48, 7.61, 0.3], [7.94, 5.02, 2.72], [5.91, 9.38, 4.45], [10.66, 1.27, 5.64], [6.19, 5.03, 10.65], [9.07, 10.45, 9.14], [6.36, 7.04, 6.14], [0.53, 4.16, 10.65], [8.3, 7.33, 4.32], [0.95, 8.46, 7.11], [3.77, 2.86, 5.98], [10.04, 4.28, 4.19], [0.05, 6.39, 5.57], [8.77, 2.18, 7.26], [10.69, 0.91, 10.75], [1.02, 2.2, 1.76], [9.95, 7.29, 9.71], [9.82, 9.38, 0.7], [9.81, 3.35, 1.78], [6.59, 9.65, 7.49], [1.3, 10.24, 9.34], [3.48, 0.97, 1.58], [0.36, 1.69, 8.19], [4.5, 4.78, 1.63], [10.08, 0.56, 3.13], [5.8, 0.23, 0.35], [5.71, 2.74, 4.24], [2.17, 1.71, 10.14]], "Si": [[10.34, 2.21, 6.89], [6.01, 9.84, 2.92], [10.08, 5.0, 5.66], [4.67, 1.78, 6.88], [2.42, 9.27, 10.0], [4.34, 10.69, 0.9], [4.25, 3.33, 4.5], [7.92, 6.88, 5.83], [3.33, 2.6, 9.47], [6.95, 1.69, 4.13], [5.44, 3.86, 0.62], [6.96, 8.24, 0.55], [2.11, 7.52, 7.61], [9.45, 10.63, 10.67], [0.93, 0.96, 9.49], [0.13, 0.18, 4.43], [7.37, 2.44, 8.02], [6.51, 5.15, 9.04], [0.59, 3.75, 1.34], [1.85, 7.04, 1.12], [8.93, 3.88, 3.12]]}}, "density": {"method": "The volume that VASP's r²SCAN+rVV10 gave after the learned potential's quench.", "known_error": "It was 4% from the measured density (root mean square) in 45 oxide glasses and dense films.", "g_per_cm3": 2.66}, "thermal_conductivity": {"method": "Calculated by the harmonic theory of Allen and Feldman, in r²SCAN+rVV10 without spin, by our plane-wave PAW DFT code. That relaxed the cell's atoms again at its volume, to 0.003 eV/Å, and found its force constants by perturbation theory, at 500 eV and Γ. They were interpolated to 4×4×4 wavevectors, with the long-ranged forces of the Born charges. A mode's diffusivity sums its couplings to the others by the heat flux, and we gave that sum's delta function a Gaussian's standard deviation of 1.5 meV, which is four spacings of the lower half of the modes. The modes have Bose–Einstein statistics, and the structure is frozen at every temperature. Anharmonicity, the long free paths of sound waves, any electrons' heat and a film's interfaces are left out.", "known_error": "It usually reads low, and it failed its check on films. For about 55 bulk oxide glasses at room temperature, it gave a median 0.8 of the measured value, and 0.65 to 1.1 for eight in ten. About a quarter of those were measured as diffusivities, which we multiplied by our own heat capacities. For 19 oxide and nitride films the median was 0.8 too, but that range was 0.5 to 1.6, and it predicted the changes between one laboratory's films no better than assuming none. In–Zn and In–Ga–Zn oxides read 0.45 to 0.75, and no oxide of Hf or Zr could be checked. Other temperatures are nearly unchecked, and the cold values can be much lower still, as Si₃N₄'s was at 100 K.", "at_300_k_w_per_m_k": 1.01, "along_x_y_and_z_at_300_k_w_per_m_k": [0.882, 1.1, 1.05], "by_temperature_w_per_m_k": {"100 K": 0.473, "150 K": 0.68, "200 K": 0.826, "250 K": 0.932, "300 K": 1.01, "400 K": 1.12, "500 K": 1.18, "600 K": 1.22}}, "dielectric_response": {"method": "Perturbation theory in r²SCAN+rVV10 by our DFT code, on a shifted 2×2×2 mesh, with the ions' part from the harmonic modes at Γ. One soft mode can dominate that part in a cell.", "known_error": "These weren't themselves checked against measurements. In 356 oxide cells both constants were a median 2% above those of a method in VASP, whose static constant erred by about 25% against measured oxides. That one was 1.6 to 1.8 times too high for five of nine films with much La or Zr, and only 0.4 to 0.6 of the four highest measured constants, those of Nb₂O₅, SrTa₂O₆, LaLuO₃ and a bismuth borate.", "electronic_dielectric_constant": 2.47, "static_dielectric_constant": 5.95, "mean_born_charges_e": {"Al": 2.72, "Ca": 2.33, "O": -1.69, "Si": 3.2}}, "run_times": ["r²SCAN+rVV10 relaxation, perturbation theory with a field and Allen–Feldman sums in our DFT code (99 atoms): 356 s on 16 vCPUs (AMD EPYC)."]}